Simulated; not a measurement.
{"formula": "Rh2MnAl", "space_group": "P4/mmm", "property": "Bader charges", "method": {"name": "r²SCAN, with Bader's analysis of the density", "program": "our DFT code", "known_error": "In our tests on over 100 crystals, our DFT code's and VASP's mean charges of an element differed by 0.01 e in the median, and by about 0.3 e at most, in perchlorates, where our DFT code's match a calculation with all the electrons."}, "notes": ["A Bader charge is not an oxidation state: in a salt it's usually smaller, and in an alloy it also counts how the atoms share the space.", "Our own script averages the atoms' charges, and gives any maximum of the density on a bond between two like atoms of a non-metal or metalloid to those atoms.", "Electrons between the atoms, as in an electride, count as an atom's unless the density has a maximum there.", "The remaining notes are on the crystal's structure and ground state.", "r²SCAN can give a metal moments that are too large, or that the real one lacks, and can choose the wrong order."], "values": {"mean_charges_e": {"Rh": -1.4, "Mn": 0.84, "Al": 1.96}, "mean_basin_volumes_Å3": {"Rh": 19.3, "Mn": 10.0, "Al": 5.6}}, "structure": {"cell": {"a": 4.243, "c": 3.011}, "sites": [["Rh", "2e", 0, 0.5, 0.5], ["Mn", "1a", 0, 0, 0], ["Al", "1c", 0.5, 0.5, 0]], "relaxed_in": "r²SCAN", "starting_structure": "a calculated one from the Open Quantum Materials Database"}, "ground_state": {"method": "r²SCAN", "program": "our DFT code", "energy_above_hull_meV_per_atom": 13, "magnetic_order": "ferromagnetic"}, "notes_on_the_results": {"notes": ["The remaining notes are on the crystal's structure and ground state.", "The crystal lies 13 meV per atom above another structure of this formula, one from the Materials Project in space group Fm-3m."]}, "run_times": {"this_property": ["Our DFT code, r²SCAN single point with Bader charges (4 atoms, 3,840 k-points, spin-polarised): 57 s on 4 vCPUs (AMD EPYC)."]}}